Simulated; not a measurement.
{"formula": "Co2(SO4)3", "space_group": "R-3c", "property": "magnetic ground state among collinear orders", "method": {"name": "r²SCAN+U (U = 2.3 eV on Co)", "program": "dft", "known_error": "On oxides and halides with a U in our tests, it told rightly whether a magnet has a net moment or is an antiferromagnet in 158 of 184, missed measured ordered moments by 0.3 μB on average, and gave an order to 10 of 11 that really have none. Its competing phases and elements may have used one too. Put on one zero, their energies agreed within 0.13 meV per atom in nine of ten, but about one magnetic run in fifty ended in another state."}, "notes": ["The moments are spins alone, and a site's is that within a sphere whose radius is about 0.4 of its atom's shortest bond.", "A label such as O1 counts that element's sites, in the structure's order.", "In our tests on oxides, the gap in r²SCAN with a U missed measured ones by 0.5 eV on average, and was about as often too wide as too narrow."], "caution": "Some of these results are doubtful; see the notes after them.", "values": {"magnetic_order": "antiferromagnetic", "kind_of_order_is_decided_in_this_method": false, "net_moment_μB_per_formula_unit": 0.0, "site_moments_μB": {"Co": [3.07, -3.07], "O1": [0.05, -0.05], "O2": [0.08, -0.08]}, "list_of_orders": [{"order": "the ground state's order (spins opposed in none of the Co–Co pairs at 4.55 Å and all at 5.04 Å)", "energy_meV_per_magnetic_atom": -28}, {"order": "spins opposed in all of the Co–Co pairs at 4.55 Å and none at 5.04 Å", "energy_meV_per_magnetic_atom": -26}, {"order": "spins opposed in all of the Co–Co pairs at 4.55 Å and 1/3 at 5.04 Å", "energy_meV_per_magnetic_atom": -18.6}, {"order": "spins opposed in none of the Co–Co pairs at 4.55 Å and 2/3 at 5.04 Å", "energy_meV_per_magnetic_atom": -17.9}, {"order": "parallel spins", "energy_meV_per_magnetic_atom": 0}]}, "structure": {"cell": {"a": 8.523, "c": 20.831}, "sites": [["Co", "12c", 0, 0, 0.1412], ["S", "18e", 0.2925, 0, 0.25], ["O", "36f", 0.009, 0.201, 0.1914], ["O", "36f", 0.0226, 0.193, 0.9167]], "relaxed_in": "r²SCAN+U (U = 2.3 eV on Co)", "starting_structure": "a calculated one from the Alexandria database"}, "ground_state": {"method": "r²SCAN+U", "program": "dft", "energy_above_hull_meV_per_atom": 42}, "notes_on_the_results": {"notes": ["By their coarse meshes of k-points, the list's energies can be several meV off.", "Another structure of this formula, one built by analogy with a form of Fe₂S₃O₁₂, in space group P-1, lies 13 meV per atom below the crystal.", "Spins are parallel out to 4.53 Å, and opposed in all of the Co–Co pairs at 5.03 Å and in none at 5.48 Å. The spins form (101) layers 1.5 to 2.0 Å apart, two up and two down.", "This is the lowest state found from 13 collinear starts. The list's distances and energies, per Co, are from rougher runs with fewer k-points, on the structure relaxed from parallel spins. With the two compared states relaxed and with the full k-points, this state lies 29 meV per Co below parallel spins. The list leaves out further states, from −14.6 up.", "The electrons with a U may settle in several states, and this is the lowest that a search found in this cell."]}}